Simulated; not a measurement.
{"formula": "FePt3O8", "space_group": "P6_3mc", "property": "surface energy and work function", "of": {"face": "(1 0 -1 3)", "terminations": ["2 O (out of PtO6), with Pt at 0.50 Å, 2 O at 0.94 Å, O (out of 3 O) at 1.09 Å, O (out of Pt2O3) at 1.34 Å, 2 Pt at 1.77 Å, Fe at 2.05 Å, 2 O at 2.22 Å, 4 O (out of PtO6) at 2.57 Å and Pt at 3.04 Å beneath it as cut", "PtO2 (out of PtO6), with Fe at 0.99 Å, Pt2O2 (out of Pt2O3) at 1.25 Å, 2 O (out of 3 O) at 1.47 Å, PtO4 (out of PtO6) at 2.55 Å and 2 O at 2.94 Å beneath it as cut"]}, "method": {"name": "r²SCAN on a slab", "program": "dft"}, "notes": ["The cut isn't flat, but goes round some atoms.", "The cut breaks 6.3 Fe–O (1.97 to 2.10 Å) and 5.4 Pt–O (2.01 to 2.02 Å) bonds per nm², for the two new faces together.", "The slab's two sides differ, so its energy and stress are their means, and any pair of numbers is in the order of the terminations.", "The slab is bare and stoichiometric. A learned potential (PET-OMat) chose its cut and starting positions, from which r²SCAN relaxed it, with its middle held.", "The values leave out spin–orbit coupling.", "The remaining notes are on the crystal's structure and ground state.", "Without a U, r²SCAN can turn an insulating oxide or halide with moments into a metal.", "r²SCAN can give a metal moments that are too large, or that the real one lacks, and can choose the wrong order."], "caution": "Some of these results are doubtful; see the notes after them.", "structure": {"cell": {"a": 6.112, "c": 8.683}, "sites": [["Fe", "2b", "1/3", "2/3", 0], ["Pt", "6c", 0.1678, 0.8322, 0.2964], ["O", "2a", 0, 0, 0.1852], ["O", "2b", "1/3", "2/3", 0.4096], ["O", "6c", 0.1625, 0.8375, 0.9113], ["O", "6c", 0.4769, 0.5231, 0.1676]], "relaxed_in": "r²SCAN", "starting_structure": "a calculated one from the Alexandria database", "slab": {"atoms": 120, "thickness_A": 12.7, "surface_cell": {"a": 6.11, "b": 18.35, "gamma": 80.4}}}, "values": {"mean_surface_energy_J_per_m2": null, "work_function_eV": null}, "ground_state": {"method": "r²SCAN", "program": "dft", "energy_above_hull_meV_per_atom": 94, "magnetic_order": "ferromagnetic"}, "notes_on_the_results": {"notes": ["The slab, or the cell that it's set against, may not have kept the crystal's state of spins and orbitals. More than 3.5 Å below the face, neighbouring atoms move 1.6 Å against each other as the slab relaxes, so it may no longer be a piece of this crystal. So its figures are unreliable, and none is given as a value.", "The remaining notes are on the crystal's structure and ground state.", "The Fe ions lie on a symmetry axis and, by a rough count from the net moment, may have their d level partly filled. Uniform strains that split it led to no clearly lower state, but no run started from a Jahn–Teller distortion that alternates from ion to ion. So r²SCAN could have missed a gap that needs such a distortion, or an order of the orbitals or charges."], "on_the_method": {"known_error": "None applies, since it gives no value."}}, "run_times": {"this_property": ["The learned potential PET-OMat, first guess at the structure, which DFT may not use (24 atoms): 7 s on 4 vCPUs (Intel Xeon).", "The learned potential PET-OMat, screening and relaxations of candidate slabs, 4 runs: from 13 s (at most 96 atoms) to 3.2 min (at most 96 atoms, 6 faces) on 16 vCPUs, summing to 8.5 min.", "r²SCAN relaxation in a fixed cell, 2 runs (spin-polarised, cell with vacuum): 38 s (48 atoms, 36 k-points, 6 steps) and 15 min (120 atoms, 12 k-points, 12 steps) on 16 vCPUs (AMD EPYC).", "r²SCAN single point, 4 runs (spin-polarised): from 45 s (48 atoms, 81 k-points, cell with vacuum) to 25 min (120 atoms, 27 k-points, cell with vacuum) on 16 vCPUs, summing to 29 min.", "Together these used 14 vCPU-hours.", "These runs were for 2 cuts of its faces together."]}}